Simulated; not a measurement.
{"formula": "Cs3Zr2P5S18", "space_group": "Cc", "property": "electric field gradients and quadrupole couplings", "method": {"name": "r²SCAN+rVV10", "program": "dft", "known_error": "In our tests on 74 crystals, 83 quadrupole couplings of various elements lay typically 10% from the measured ones, and within 25% four times in five, though small ones can be far off."}, "notes": ["The gradients are for atoms at rest. Vzz is the tensor's principal value of largest size. A coupling is the size of eQVzz/h, for the isotope's tabulated quadrupole moment Q (Stone, IAEA, INDC(NDS)-0833, 2021). A site's number counts its element's sites in the structure's order.", "The remaining notes are on the crystal's structure and ground state.", "The gap in r²SCAN+rVV10 is typically 20 to 30% too narrow, by our tests."], "caution": "Some of these results are doubtful; see the notes after them.", "values": {"sites": {"Cs1": {"Vzz_1e21_V_per_m2": -2.95, "asymmetry": 0.84, "isotope": "133Cs", "quadrupole_coupling_size_MHz": 0.245, "highest_NQR_line_MHz": 0.049}, "Cs2": {"Vzz_1e21_V_per_m2": -3.23, "asymmetry": 0.32, "isotope": "133Cs", "quadrupole_coupling_size_MHz": 0.268, "highest_NQR_line_MHz": 0.057}, "Cs3": {"Vzz_1e21_V_per_m2": -3.74, "asymmetry": 0.98, "isotope": "133Cs", "quadrupole_coupling_size_MHz": 0.31, "highest_NQR_line_MHz": 0.06}, "Zr1": {"Vzz_1e21_V_per_m2": -2.61, "asymmetry": 0.72, "isotope": "91Zr", "quadrupole_coupling_size_MHz": 11.1, "highest_NQR_line_MHz": 3.08}, "Zr2": {"Vzz_1e21_V_per_m2": 2.67, "asymmetry": 0.89, "isotope": "91Zr", "quadrupole_coupling_size_MHz": 11.4, "highest_NQR_line_MHz": 3.06}, "P1": {"Vzz_1e21_V_per_m2": 4.57, "asymmetry": 0.58}, "P2": {"Vzz_1e21_V_per_m2": 0.7, "asymmetry": 0.72}, "P3": {"Vzz_1e21_V_per_m2": 4.25, "asymmetry": 0.58}, "P4": {"Vzz_1e21_V_per_m2": 2.65, "asymmetry": 0.06}, "P5": {"Vzz_1e21_V_per_m2": 2.41, "asymmetry": 0.22}, "S1": {"Vzz_1e21_V_per_m2": 17.7, "asymmetry": 0.43, "Vzz_axis": "towards a neighbouring P", "isotope": "33S", "quadrupole_coupling_size_MHz": 29.7, "highest_NQR_line_MHz": 15.3}, "S2": {"Vzz_1e21_V_per_m2": 16.2, "asymmetry": 0.36, "Vzz_axis": "towards a neighbouring P", "isotope": "33S", "quadrupole_coupling_size_MHz": 27.3, "highest_NQR_line_MHz": 13.9}, "S3": {"Vzz_1e21_V_per_m2": 17.6, "asymmetry": 0.05, "Vzz_axis": "towards a neighbouring P", "isotope": "33S", "quadrupole_coupling_size_MHz": 29.5, "highest_NQR_line_MHz": 14.8}, "S4": {"Vzz_1e21_V_per_m2": 15.8, "asymmetry": 0.26, "Vzz_axis": "towards a neighbouring P", "isotope": "33S", "quadrupole_coupling_size_MHz": 26.6, "highest_NQR_line_MHz": 13.4}, "S5": {"Vzz_1e21_V_per_m2": -20.5, "asymmetry": 0.58, "Vzz_axis": "at 89° to its shortest bond (to P)", "isotope": "33S", "quadrupole_coupling_size_MHz": 34.4, "highest_NQR_line_MHz": 18.2}, "S6": {"Vzz_1e21_V_per_m2": 15.9, "asymmetry": 0.31, "Vzz_axis": "towards a neighbouring P", "isotope": "33S", "quadrupole_coupling_size_MHz": 26.6, "highest_NQR_line_MHz": 13.5}, "S7": {"Vzz_1e21_V_per_m2": 16.0, "asymmetry": 0.28, "Vzz_axis": "towards a neighbouring P", "isotope": "33S", "quadrupole_coupling_size_MHz": 26.8, "highest_NQR_line_MHz": 13.6}, "S8": {"Vzz_1e21_V_per_m2": 17.6, "asymmetry": 0.41, "Vzz_axis": "towards a neighbouring P", "isotope": "33S", "quadrupole_coupling_size_MHz": 29.6, "highest_NQR_line_MHz": 15.2}, "S9": {"Vzz_1e21_V_per_m2": 17.6, "asymmetry": 0.05, "Vzz_axis": "towards a neighbouring P", "isotope": "33S", "quadrupole_coupling_size_MHz": 29.6, "highest_NQR_line_MHz": 14.8}, "S10": {"Vzz_1e21_V_per_m2": 15.8, "asymmetry": 0.27, "Vzz_axis": "towards a neighbouring P", "isotope": "33S", "quadrupole_coupling_size_MHz": 26.5, "highest_NQR_line_MHz": 13.4}, "S11": {"Vzz_1e21_V_per_m2": 18.7, "asymmetry": 0.12, "Vzz_axis": "towards a neighbouring P", "isotope": "33S", "quadrupole_coupling_size_MHz": 31.4, "highest_NQR_line_MHz": 15.8}, "S12": {"Vzz_1e21_V_per_m2": -20.3, "asymmetry": 0.6, "Vzz_axis": "at 89° to its shortest bond (to P)", "isotope": "33S", "quadrupole_coupling_size_MHz": 34.1, "highest_NQR_line_MHz": 18.0}, "S13": {"Vzz_1e21_V_per_m2": 17.9, "asymmetry": 0.21, "Vzz_axis": "towards a neighbouring P", "isotope": "33S", "quadrupole_coupling_size_MHz": 30.1, "highest_NQR_line_MHz": 15.1}, "S14": {"Vzz_1e21_V_per_m2": 17.7, "asymmetry": 0.17, "Vzz_axis": "towards a neighbouring P", "isotope": "33S", "quadrupole_coupling_size_MHz": 29.7, "highest_NQR_line_MHz": 14.9}, "S15": {"Vzz_1e21_V_per_m2": 16.7, "asymmetry": 0.4, "Vzz_axis": "towards a neighbouring P", "isotope": "33S", "quadrupole_coupling_size_MHz": 28.1, "highest_NQR_line_MHz": 14.4}, "S16": {"Vzz_1e21_V_per_m2": 16.3, "asymmetry": 0.37, "Vzz_axis": "towards a neighbouring P", "isotope": "33S", "quadrupole_coupling_size_MHz": 27.3, "highest_NQR_line_MHz": 14.0}, "S17": {"Vzz_1e21_V_per_m2": 16.3, "asymmetry": 0.4, "Vzz_axis": "towards a neighbouring P", "isotope": "33S", "quadrupole_coupling_size_MHz": 27.4, "highest_NQR_line_MHz": 14.1}, "S18": {"Vzz_1e21_V_per_m2": 18.6, "asymmetry": 0.16, "Vzz_axis": "towards a neighbouring P", "isotope": "33S", "quadrupole_coupling_size_MHz": 31.2, "highest_NQR_line_MHz": 15.7}}}, "structure": {"cell": {"a": 9.337, "b": 9.934, "c": 34.021, "beta": 94.42}, "sites": [["Cs", "4a", 0, 0.0974, 0], ["Cs", "4a", 0.0093, 0.3961, 0.205], ["Cs", "4a", 0.4231, 0.1349, 0.891], ["Zr", "4a", 0.0641, 0.0829, 0.7909], ["Zr", "4a", 0.4548, 0.2948, 0.0997], ["P", "4a", 0.0303, 0.2432, 0.8752], ["P", "4a", 0.0373, 0.1453, 0.6948], ["P", "4a", 0.0937, 0.2769, 0.5152], ["P", "4a", 0.1607, 0.4667, 0.0806], ["P", "4a", 0.2401, 0.1945, 0.3104], ["S", "4a", 0.0232, 0.1841, 0.3052], ["S", "4a", 0.0355, 0.0413, 0.8666], ["S", "4a", 0.1058, 0.3193, 0.9259], ["S", "4a", 0.1192, 0.3146, 0.8266], ["S", "4a", 0.1317, 0.4918, 0.5191], ["S", "4a", 0.1495, 0.2533, 0.7383], ["S", "4a", 0.158, 0.1092, 0.6485], ["S", "4a", 0.1636, 0.2648, 0.0869], ["S", "4a", 0.1631, 0.2252, 0.4641], ["S", "4a", 0.1917, 0.1822, 0.5629], ["S", "4a", 0.2946, 0.3592, 0.2798], ["S", "4a", 0.3025, 0.2075, 0.3715], ["S", "4a", 0.3202, 0.0172, 0.291], ["S", "4a", 0.3576, 0.4617, 0.6004], ["S", "4a", 0.3622, 0.2535, 0.1708], ["S", "4a", 0.3828, 0.2475, 0.0242], ["S", "4a", 0.4858, 0.4722, 0.7227], ["S", "4a", 0.4959, 0.0384, 0.11]], "relaxed_in": "r²SCAN+rVV10", "starting_structure": "a measured one from the Crystallography Open Database"}, "ground_state": {"method": "r²SCAN+rVV10", "program": "dft", "energy_above_hull_meV_per_atom": 0, "magnetic_order": "none"}, "notes_on_the_results": {"notes": ["By Löwdin's projections, S11's p orbital along the axis of Vzz holds 1.16 electrons, and the two across it 1.69 each on average; S12's p orbital along the axis of Vzz holds 1.81 electrons, and the two across it 1.29 each on average; S5's p orbital along the axis of Vzz holds 1.81 electrons, and the two across it 1.29 each on average. These counts move charge from anions to cations, so they compare only between sites with like neighbours, and to about 0.03 electron. In our tests such counts followed large changes of a gradient, but not always those of about 10%.", "Where the asymmetry is near 1, Vzz's sign and axis say little."]}, "run_times": {"this_property": ["r²SCAN+rVV10 single point with electric field gradients (56 atoms, 32 k-points): 82 s on 16 vCPUs (AMD EPYC).", "r²SCAN+rVV10 single point (56 atoms, 32 k-points): 1.9 min on 16 vCPUs (AMD EPYC).", "Together these used 53 vCPU-minutes."]}}